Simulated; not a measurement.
{"series": "On surfaces of ZnF₂, Sn(acac)₂ hands one acac to a metal atom, and leaves with one of the surface's halogen atoms", "what_changes": "the face or the site", "about": "These values are gathered from the members' own records, and the series may have further members that aren't given here. A pair of members is compared in the methods that have both. The methods disagree on it if two put it in opposite orders, each by more than any stated margin, and it's otherwise too close to tell if one is within that margin. Signs are counted likewise. A percentage is null where the mean size is within the margin. Agreement between methods doesn't show that they're right.", "quantities": [{"quantity": "the reaction energy, in eV", "methods_and_checks": ["A model of a step in thermal atomic layer etching. Materials and reagents are varied systematically, so this pair needn't be a known or workable etch. A star marks what is bound to the surface. Each gas is the one written molecule, though some would condense or form dimers, as those of Al and Ga do strongly. Plane-wave PAW DFT on slabs in the DFT code, with no zero-point terms. A learned potential proposed the structures, r²SCAN+rVV10 converged them, and any other method is a single point on those. This sort missed our check against the temperatures at which chlorosilanes begin to exchange Cl for F on fluoride powders, which tests only an order. Over 14 cases, the path's highest point over the free reagent in r²SCAN+rVV10 put 16 of 22 like pairs (73%) in the measured order, where the mark was 75% and chance gives 50%. No other reagent or sort of surface was tested. Si(CH₃)₄, which doesn't react, lay above SiCl₄ on 5 of the 5 fluorides that have both values, where the mark was 5 of 6. No single step's measured barrier was found. RPBE has no dispersion term, so can put a state that dispersion binds, as it does a large adsorbed molecule, far too high. The methods' agreement is therefore also counted without it. A search with twice the effort and another seed led DFT to a highest saddle or a product over 0.1 eV lower in 8 of 28 repeated cases (by up to 1.19 eV), and to another sort of outcome in 3. On bare oxides alone, it found a lower one in 4 of 7. "], "members": [{"member": "ZnF₂(110)", "note": "F* + Sn(acac)₂ → acac* + SnF(acac). acac is acetylacetonate.", "r²SCAN+rVV10": -0.71, "HSE06-D3(BJ)": -0.69, "rev-vdW-DF2": -0.57, "RPBE": -0.12, "ωB97M-V": -0.69}, {"member": "ZnF₂(110) with one added ZnF₂ unit", "note": "F* + Sn(acac)₂ → acac* + SnF(acac). acac is acetylacetonate. Its own record lists a doubt.", "r²SCAN+rVV10": -1.17, "HSE06-D3(BJ)": -1.17, "rev-vdW-DF2": -1.09, "RPBE": -0.78, "ωB97M-V": -1.12}], "agreement": {"margin": 0.03, "all methods but RPBE": {"on_each_member's_sign": {"agree": 2, "disagree": 0}, "on_each_pair's_order": {"agree": 1, "disagree": 0}}, "all methods": {"on_each_member's_sign": {"agree": 2, "disagree": 0}, "on_each_pair's_order": {"agree": 1, "disagree": 0}}, "HSE06-D3(BJ) against r²SCAN+rVV10": {"on_each_member's_sign": {"agree": 2, "disagree": 0}, "on_each_pair's_order": {"agree": 1, "disagree": 0}, "mean_difference": 0.01, "mean_absolute_difference_as_percent_of_the_mean_size": 1.1, "mean_absolute_difference_in_changes_between_members_as_percent_of_their_mean_size": 4.3}, "rev-vdW-DF2 against r²SCAN+rVV10": {"on_each_member's_sign": {"agree": 2, "disagree": 0}, "on_each_pair's_order": {"agree": 1, "disagree": 0}, "mean_difference": 0.11, "mean_absolute_difference_as_percent_of_the_mean_size": 11.7, "mean_absolute_difference_in_changes_between_members_as_percent_of_their_mean_size": 13.0}, "ωB97M-V against r²SCAN+rVV10": {"on_each_member's_sign": {"agree": 2, "disagree": 0}, "on_each_pair's_order": {"agree": 1, "disagree": 0}, "mean_difference": 0.035, "mean_absolute_difference_as_percent_of_the_mean_size": 3.7, "mean_absolute_difference_in_changes_between_members_as_percent_of_their_mean_size": 6.5}, "RPBE against r²SCAN+rVV10": {"on_each_member's_sign": {"agree": 2, "disagree": 0}, "on_each_pair's_order": {"agree": 1, "disagree": 0}, "mean_difference": 0.49, "mean_absolute_difference_as_percent_of_the_mean_size": 52.1, "mean_absolute_difference_in_changes_between_members_as_percent_of_their_mean_size": 43.5}}}]}